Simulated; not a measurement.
{"formula": "LiVF4", "space_group": "P2/c", "property": "magnetic ground state among collinear orders", "method": {"name": "r²SCAN+U (U = 1 eV on V)", "program": "dft", "known_error": "On oxides and halides with a U in our tests, it told rightly whether a magnet has a net moment or is an antiferromagnet in 158 of 184, missed measured ordered moments by 0.3 μB on average, and gave an order to 10 of 11 that really have none. Its competing phases and elements may have used any of our builds. Put on one zero, their energies agreed within 0.13 meV per atom in nine of ten, but about one magnetic run in fifty ended in another state."}, "notes": ["The moments are spins alone, and a site's is that within a sphere whose radius is about 0.4 of its atom's shortest bond.", "In our tests on five chlorides and bromides, the gap in r²SCAN with a U was up to 1.5 eV too narrow. We have tested no fluoride, whose gap may be several eV too narrow."], "caution": "Some of these results are doubtful; see the notes after them.", "structure": {"cell": {"a": 4.549, "b": 5.512, "c": 5.119, "beta": 91.97}, "sites": [["Li", "2e", 0, 0.1343, 0.25], ["V", "2f", 0.5, 0.6561, 0.25], ["F", "4g", 0.237, 0.1267, 0.5884], ["F", "4g", 0.2787, 0.3843, 0.0833]], "relaxed_in": "r²SCAN+U (U = 1 eV on V)", "starting_structure": "a calculated one from the Materials Project"}, "values": {"magnetic_order": "ferromagnetic", "kind_of_order_is_decided_in_this_method": false, "net_moment_μB_per_formula_unit": 2.0, "magnetisation_T": 0.36, "site_moments_μB": {"V": 1.5}, "list_of_orders": [{"order": "spins opposed in none of the V–V pairs at 3.08 Å, none at 4.55 Å and all at 4.57 Å", "energy_meV_per_magnetic_atom": -0.2}, {"order": "spins opposed in none of the V–V pairs at 3.08 Å, all at 4.55 Å and all at 4.57 Å", "energy_meV_per_magnetic_atom": -0.1}, {"order": "parallel spins", "energy_meV_per_magnetic_atom": 0}, {"order": "spins opposed in none of the V–V pairs at 3.08 Å, all at 4.55 Å and none at 4.57 Å", "energy_meV_per_magnetic_atom": 0.0}, {"order": "spins opposed in all of the V–V pairs at 3.08 Å, none at 4.55 Å and all at 4.57 Å", "energy_meV_per_magnetic_atom": 3.5}]}, "ground_state": {"method": "r²SCAN+U", "program": "dft", "energy_above_hull_meV_per_atom": 9}, "notes_on_the_results": {"notes": ["By their coarse meshes of k-points, the list's energies can be several meV off.", "The crystal lies 9 meV per atom above another structure of this formula, one from the Materials Project in space group P2_1/c.", "The magnetic order is undecided, since the lowest states are too close to rank with confidence. One of them has opposed spins and no net moment, and the values are for another.", "No state is clearly lower than this one, of those found from 14 collinear starts. The list's distances and energies, per V, are from rougher runs with fewer k-points, on the structure relaxed from parallel spins. With the full k-points, and relaxed only where that promised a gain, the best other state lies 0.2 meV per V lower. That is so slight that parallel spins are shown by convention. The gap depends on the order: in r²SCAN+U and on the same k-points, another state, with opposed spins and no net moment, has a gap that is 0.05 eV wider. In the rougher runs, an opposed order at +1.8 meV per V has a gap in r²SCAN+U that is 0.13 eV wider than parallel spins'. The list leaves out further states, from +1.8 up.", "The electrons with a U may settle in several states, and this is the lowest that a search found in this cell."]}}